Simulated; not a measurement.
{"formula": "K2C5O9N8", "space_group": "P-1", "property": "Bader charges", "method": {"name": "r²SCAN, with Bader's analysis of the density", "program": "our DFT code", "known_error": "In our tests on over 100 crystals, our DFT code's and VASP's mean charges of an element differed by 0.01 e in the median, and by about 0.3 e at most, in perchlorates, where our DFT code's match a calculation with all the electrons."}, "notes": ["Sites are numbered by element in the order of the structure's list, and are given only where an element's atoms differ by 0.05 e or more.", "A Bader charge is not an oxidation state: in a salt it's usually smaller, and in an alloy it also counts how the atoms share the space.", "Our own script averages the atoms' charges, and gives any maximum of the density on a bond between two like atoms of a non-metal or metalloid to those atoms.", "The remaining notes are on the crystal's structure and ground state.", "The gap in r²SCAN is typically 20 to 30% too narrow, by our tests."], "structure": {"cell": {"a": 7.305, "b": 7.602, "c": 12.692, "alpha": 96.14, "beta": 95.22, "gamma": 117.52}, "sites": [["K", "2i", 0.0193, 0.1979, 0.3212], ["K", "2i", 0.176, 0.82, 0.0293], ["C", "2i", 0.2843, 0.3479, 0.6369], ["C", "2i", 0.2957, 0.3863, 0.75], ["C", "2i", 0.4139, 0.2926, 0.5764], ["C", "2i", 0.4247, 0.3741, 0.8392], ["C", "2i", 0.4751, 0.8017, 0.5515], ["O", "2i", 0.0433, 0.4266, 0.66], ["O", "2i", 0.0841, 0.4854, 0.8428], ["O", "2i", 0.1425, 0.1037, 0.8701], ["O", "2i", 0.2441, 0.4829, 0.0636], ["O", "2i", 0.2622, 0.989, 0.2681], ["O", "2i", 0.3093, 0.3473, 0.1943], ["O", "2i", 0.3348, 0.7534, 0.4613], ["O", "2i", 0.4306, 0.2129, 0.982], ["O", "2i", 0.4706, 0.9648, 0.81], ["N", "2i", 0.1351, 0.3713, 0.5855], ["N", "2i", 0.148, 0.4385, 0.7655], ["N", "2i", 0.3337, 0.2264, 0.901], ["N", "2i", 0.3637, 0.2237, 0.4686], ["N", "2i", 0.3662, 0.4808, 0.137], ["N", "2i", 0.4076, 0.8506, 0.6389], ["N", "2i", 0.4096, 0.689, 0.3767], ["N", "2i", 0.4529, 0.0562, 0.2713]], "relaxed_in": "r²SCAN", "starting_structure": "a measured one from the Crystallography Open Database"}, "values": {"mean_charges_e": {"K": 0.91, "C": 0.98, "O": -0.54, "N": -0.23}, "charges_of_unlike_sites_e": {"C1": 0.62, "C2": 0.55, "C3": 1.12, "C4": 0.9, "C5": 1.71, "O1": -0.33, "O2": -0.48, "O3": -0.59, "O4": -0.53, "O5": -0.53, "O6": -0.55, "O7": -0.75, "O8": -0.52, "O9": -0.56, "N1": -0.5, "N2": 0.01, "N3": 0.22, "N4": -1.21, "N5": 0.26, "N6": -0.72, "N7": -0.57, "N8": 0.66}, "mean_basin_volumes_Å3": {"K": 21.5, "C": 7.0, "O": 15.2, "N": 11.1}}, "ground_state": {"method": "r²SCAN", "program": "our DFT code", "energy_above_hull_meV_per_atom": 773, "magnetic_order": "none"}, "run_times": {"this_property": ["Our DFT code, r²SCAN single point with Bader charges (48 atoms, 75 k-points): 36 s on 16 vCPUs (AMD EPYC)."]}}